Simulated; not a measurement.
{"material": "amorphous SiO₂/largely crystalline HfO₂ with an oxide layer of 75% Ca and 25% Na", "family": "dipole layers between amorphous silica and largely crystalline hafnia", "design": {"dopant": "Ca", "codopant": "Na", "share": 25}, "added_cations_1e14_per_cm2": {"Ca": 5.44, "Na": 1.81}, "method": "Learned potentials made this structure. NEP89 quenched the two films, and PET-MAD relaxed them, and then, with every mass set to 25 u, melted the middle of the stack at 5000 K, held it at 3200 K for 4.5 ps, cooled it to 1400 K in 9 ps and then to 100 K, and relaxed it. r²SCAN at 500 eV (PAW, Γ point, dipole correction) then relaxed it for up to 12 steps, towards 0.12 eV/Å. Atoms tagged 0 stayed where the potentials put them, and those tagged 2 moved as one body. The undoped stacks' and crystalline oxides' values were calculated beforehand in the DFT code, with the same PAW files. A threshold shift is the vacuum step of a blank, which is the same stack with a layer of HfO₂, less this stack's.", "check_against_measurements": "This method missed its check: for six elements, differences between mean shifts were 0.32 V off, where 0.25 was allowed and predicting no change gives 0.44. That supports a large change's direction, and not its size. The other quantities are unchecked. No measured shift was compared for Ca. No measured shift was compared for Na.", "limits": "There is no silicon channel, gate metal or fixed charge, and the layer was put at the interface by hand. The potentials have no explicit long-range electrostatics. PET-MAD's energies favour large dipoles more than r²SCAN's do, so it probably exaggerates differences between layers. The slab's free faces can set its gap. The melt's height is fixed by an assumed volume for each oxide, which the added thickness mostly repeats.", "note": "This is one small glass. Its step scatters from glass to glass by 0.6 to 1.2 V, depending on the layer, so only the mean of many is a prediction. A state's shares are as the DFT code divides it among the atoms, and another division would give other shares.", "zero_of_the_shifts": "The blank only adds HfO₂ to HfO₂, which should shift nothing, yet its vacuum step lies 0.26 ± 0.05 V from that of the stack with no layer, for an unknown cause. So the zero of these shifts is unsure by about that much, and those from the blank were mostly more negative than the measured ones.", "threshold_shift_of_all_cells_V": {"mean": -1.138, "standard_error": 0.086, "cells": 128, "mean_from_the_stack_with_no_layer": -0.874}, "r2SCAN": {"vacuum_step_hafnia_less_silica_eV": 0.04, "slab_gap_eV": 4.002, "highest_filled_state_shares": {"Si": 0.02, "O": 0.95, "Hf": 0.02, "Ca": 0.02, "Na": 0.0}, "lowest_empty_state_shares": {"Si": 0.24, "O": 0.69, "Hf": 0.02, "Ca": 0.02, "Na": 0.03}, "threshold_shift_V": -1.432, "largest_force_left_eV_per_angstrom": 0.117, "dopants": {"Ca": {"effective_coordination_number": 4.85, "oxygen_bond_angstrom": 2.33, "share_of_its_oxygens_on_Si": 0.44, "share_of_its_oxygens_on_Hf": 0.74}, "Na": {"effective_coordination_number": 5.3, "oxygen_bond_angstrom": 2.43, "share_of_its_oxygens_on_Si": 0.67, "share_of_its_oxygens_on_Hf": 0.42}}, "Si_O_Si_bridges": 42, "oxygens_on_one_Si": 12, "O_O_bonds": 0}, "structure_from_the_learned_potentials": {"cell_angstrom": [10.5, 10.5, 28.0], "elements": "Si O O O O O O O O O Si Si O Si O O O O O Si O O Si Si Si O O Si O O O O O Si Si Si Si O O O Si O Si O O Si O Si O O O O O O O Si Si O O Si O Si Si O O Si O O O O O Si Hf Hf O Hf Hf O O O Hf O Hf O O O O O O O O O O O Hf Hf O O O O O O O O O O O Hf O O O Hf O Hf Hf O Hf O O Hf O Hf Hf O O Hf O O Hf O O Hf Hf O Hf O O O Hf O Hf O O Hf Ca Ca O Ca O Ca Ca O O Na Ca Na O O O", "tags": "010010000000111110100001100110100011110101010110101010110010011000011110111212122212222222211122112221121221121212111212122211122111212111121221111111111111111", "positions_angstrom": [[1.001, 0.464, 6.082], [0.801, 9.175, 9.801], [0.733, 9.462, 5.456], [10.414, 1.648, 5.741], [2.67, 8.274, 11.239], [9.079, 9.995, 8.419], [3.467, 5.588, 7.294], [7.79, 6.24, 5.094], [2.524, 7.428, 5.469], [0.857, 7.606, 7.407], [3.625, 1.691, 6.546], [9.263, 5.832, 5.677], [3.168, 8.699, 13.809], [3.625, 7.88, 12.52], [9.311, 7.168, 15.543], [7.558, 3.774, 12.001], [6.642, 6.15, 11.541], [1.061, 4.887, 7.644], [0.955, 10.063, 12.411], [0.24, 6.236, 8.037], [2.949, 3.075, 7.032], [9.174, 3.035, 7.774], [0.988, 7.881, 5.805], [7.804, 5.21, 11.119], [3.521, 3.082, 10.525], [4.939, 6.402, 5.146], [7.831, 2.153, 5.716], [0.639, 2.114, 11.102], [0.189, 6.303, 9.632], [4.55, 7.909, 7.226], [4.682, 2.03, 9.932], [6.599, 3.22, 7.774], [0.977, 0.293, 7.688], [2.572, 4.368, 7.907], [8.425, 2.512, 11.369], [0.064, 10.384, 8.989], [0.197, 6.106, 11.259], [7.227, 9.093, 10.29], [10.41, 6.859, 5.084], [5.147, 8.437, 12.071], [3.802, 6.824, 6.261], [7.772, 2.248, 9.904], [9.294, 2.764, 6.15], [7.962, 4.805, 9.535], [5.089, 1.95, 5.878], [5.675, 8.633, 10.556], [3.16, 4.22, 9.396], [7.906, 3.385, 8.751], [2.124, 2.239, 10.499], [3.947, 0.714, 7.779], [8.488, 1.223, 12.299], [9.305, 6.053, 7.301], [10.458, 1.026, 10.086], [6.349, 5.993, 7.256], [1.34, 5.155, 11.818], [8.784, 8.705, 15.439], [7.565, 9.588, 8.75], [6.233, 4.165, 5.319], [0.283, 7.589, 11.904], [6.339, 5.727, 5.649], [6.504, 0.295, 8.524], [4.996, 0.682, 9.058], [1.129, 8.866, 11.409], [2.498, 0.951, 5.634], [7.126, 8.416, 7.731], [6.422, 2.822, 6.187], [9.533, 4.225, 5.424], [9.218, 5.681, 11.774], [5.422, 7.39, 9.512], [3.865, 3.669, 11.978], [4.677, 9.848, 9.96], [5.906, 7.376, 7.961], [1.592, 2.854, 18.833], [8.744, 3.266, 18.615], [5.142, 4.396, 17.226], [8.822, 6.94, 22.487], [5.439, 8.159, 18.767], [1.819, 8.194, 20.903], [3.594, 9.35, 19.245], [1.822, 0.22, 21.097], [3.571, 9.606, 21.386], [5.321, 8.194, 20.905], [6.885, 5.328, 16.828], [0.074, 5.79, 22.91], [3.571, 2.983, 22.858], [8.822, 5.468, 21.101], [0.072, 8.23, 22.859], [5.32, 2.944, 20.901], [7.067, 2.982, 22.857], [7.071, 8.233, 22.862], [3.573, 0.543, 22.911], [0.289, 9.287, 19.118], [3.403, 3.944, 19.151], [0.816, 1.931, 12.688], [3.572, 4.355, 21.386], [0.072, 9.605, 21.389], [9.5, 2.592, 14.633], [9.224, 9.462, 16.894], [0.072, 2.982, 22.856], [7.07, 0.543, 22.916], [1.822, 2.945, 20.901], [7.004, 9.325, 19.292], [1.916, 9.162, 16.994], [3.572, 5.792, 22.914], [3.817, 6.818, 18.549], [8.821, 8.194, 20.905], [5.323, 0.219, 21.097], [0.812, 3.042, 15.423], [1.463, 6.523, 17.629], [5.32, 5.469, 21.098], [0.847, 0.914, 15.445], [7.071, 9.605, 21.391], [2.03, 1.023, 18.184], [1.823, 6.94, 22.485], [5.48, 3.031, 18.762], [7.214, 2.079, 18.228], [2.448, 4.797, 13.487], [8.82, 0.218, 21.102], [7.261, 9.059, 15.241], [5.322, 1.69, 22.485], [8.636, 4.416, 16.971], [8.821, 1.691, 22.486], [5.321, 6.94, 22.487], [7.07, 5.794, 22.911], [3.08, 5.724, 15.364], [3.649, 0.054, 17.257], [6.841, 6.985, 17.88], [0.072, 0.543, 22.912], [1.823, 1.692, 22.484], [10.194, 1.919, 17.927], [5.045, 9.1, 17.093], [2.033, 8.068, 18.76], [7.07, 4.356, 21.386], [0.067, 4.107, 19.327], [0.072, 4.356, 21.386], [4.06, 0.423, 15.402], [6.769, 5.42, 14.902], [2.488, 3.004, 14.372], [0.366, 0.066, 17.375], [1.824, 5.47, 21.095], [9.904, 0.826, 13.678], [3.568, 8.234, 22.856], [8.821, 2.944, 20.903], [3.153, 5.312, 17.314], [5.608, 4.955, 13.019], [2.593, 0.627, 13.812], [0.688, 4.934, 14.528], [1.162, 7.272, 15.476], [9.694, 9.479, 14.343], [8.943, 5.104, 14.329], [5.191, 9.032, 14.868], [3.754, 6.305, 12.811], [4.688, 1.398, 18.171], [7.037, 0.089, 17.27], [8.775, 8.012, 18.651], [2.918, 8.648, 8.884], [1.771, 3.768, 17.065], [9.903, 3.191, 11.044], [7.077, 4.384, 19.274]]}, "structure_after_r2SCAN": {"cell_angstrom": [10.5, 10.5, 28.0], "elements": "Si O O O O O O O O O Si Si O Si O O O O O Si O O Si Si Si O O Si O O O O O Si Si Si Si O O O Si O Si O O Si O Si O O O O O O O Si Si O O Si O Si Si O O Si O O O O O Si Hf Hf O Hf Hf O O O Hf O Hf O O O O O O O O O O O Hf Hf O O O O O O O O O O O Hf O O O Hf O Hf Hf O Hf O O Hf O Hf Hf O O Hf O O Hf O O Hf Hf O Hf O O O Hf O Hf O O Hf Ca Ca O Ca O Ca Ca O O Na Ca Na O O O", "tags": "010010000000111110100001100110100011110101010110101010110010011000011110111212122212222222211122112221121221121212111212122211122111212111121221111111111111111", "positions_angstrom": [[1.001, 0.464, 6.082], [0.814, 9.136, 9.759], [0.733, 9.462, 5.456], [10.414, 1.648, 5.741], [2.71, 8.162, 11.12], [9.079, 9.995, 8.419], [3.467, 5.588, 7.294], [7.79, 6.24, 5.094], [2.524, 7.428, 5.469], [0.857, 7.606, 7.407], [3.625, 1.691, 6.546], [9.263, 5.832, 5.677], [3.117, 8.328, 13.756], [3.617, 7.653, 12.404], [9.649, 7.076, 15.24], [7.616, 3.74, 11.987], [6.603, 6.079, 11.571], [1.061, 4.887, 7.644], [1.126, 10.04, 12.314], [0.24, 6.236, 8.037], [2.949, 3.075, 7.032], [9.174, 3.035, 7.774], [0.988, 7.881, 5.805], [7.793, 5.189, 11.126], [3.513, 3.045, 10.428], [4.939, 6.402, 5.146], [7.831, 2.153, 5.716], [0.667, 2.156, 10.934], [0.183, 6.308, 9.622], [4.55, 7.909, 7.226], [4.7, 2.015, 9.89], [6.599, 3.22, 7.774], [0.977, 0.293, 7.688], [2.572, 4.368, 7.907], [8.467, 2.493, 11.315], [0.069, 10.351, 8.975], [0.209, 6.076, 11.244], [7.221, 9.083, 10.285], [10.41, 6.859, 5.084], [5.124, 8.363, 12.047], [3.802, 6.824, 6.261], [7.755, 2.234, 9.878], [9.294, 2.764, 6.15], [7.944, 4.805, 9.531], [5.089, 1.95, 5.878], [5.674, 8.609, 10.547], [3.242, 4.272, 9.374], [7.906, 3.385, 8.751], [2.09, 2.276, 10.189], [3.947, 0.714, 7.779], [8.573, 1.194, 12.206], [9.305, 6.053, 7.301], [10.44, 0.998, 10.048], [6.349, 5.993, 7.256], [1.314, 5.08, 11.779], [8.957, 8.543, 15.171], [7.565, 9.588, 8.75], [6.233, 4.165, 5.319], [0.337, 7.559, 11.893], [6.339, 5.727, 5.649], [6.504, 0.295, 8.524], [5.001, 0.663, 9.047], [1.202, 8.801, 11.35], [2.498, 0.951, 5.634], [7.126, 8.416, 7.731], [6.422, 2.822, 6.187], [9.533, 4.225, 5.424], [9.212, 5.696, 11.744], [5.432, 7.368, 9.507], [3.811, 3.451, 11.944], [4.68, 9.837, 9.963], [5.906, 7.376, 7.961], [1.941, 2.67, 18.582], [9.054, 3.065, 18.36], [5.429, 4.151, 17.001], [9.112, 6.719, 22.219], [5.699, 7.983, 18.502], [2.109, 7.974, 20.634], [3.862, 9.177, 18.973], [2.112, -0.001, 20.829], [3.861, 9.386, 21.118], [5.611, 7.974, 20.636], [7.167, 5.116, 16.716], [0.365, 5.57, 22.642], [3.861, 2.763, 22.589], [9.112, 5.247, 20.832], [0.362, 8.009, 22.591], [5.61, 2.723, 20.633], [7.358, 2.762, 22.588], [7.361, 8.012, 22.594], [3.863, 0.323, 22.643], [0.554, 9.117, 18.846], [3.732, 3.725, 18.919], [0.961, 1.954, 12.48], [3.862, 4.134, 21.118], [0.362, 9.384, 21.12], [9.642, 2.465, 14.483], [9.472, 9.339, 16.585], [0.362, 2.761, 22.587], [7.361, 0.322, 22.647], [2.112, 2.724, 20.633], [7.259, 9.159, 19.01], [2.153, 8.997, 16.724], [3.862, 5.572, 22.645], [4.102, 6.622, 18.342], [9.111, 7.974, 20.636], [5.614, -0.002, 20.828], [0.858, 2.854, 15.436], [1.799, 6.364, 17.339], [5.61, 5.248, 20.829], [1.006, 0.706, 15.167], [7.361, 9.385, 21.122], [2.3, 0.839, 17.904], [2.113, 6.719, 22.216], [5.788, 2.774, 18.508], [7.554, 1.833, 18.04], [2.52, 4.547, 13.399], [9.111, -0.002, 20.833], [7.389, 8.678, 15.154], [5.612, 1.47, 22.216], [8.965, 4.252, 16.735], [9.111, 1.47, 22.218], [5.611, 6.72, 22.218], [7.36, 5.573, 22.642], [3.454, 5.444, 15.093], [3.904, -0.148, 16.945], [7.124, 6.792, 17.705], [0.362, 0.322, 22.643], [2.113, 1.471, 22.216], [10.545, 1.871, 17.408], [5.214, 8.842, 16.794], [2.318, 7.887, 18.501], [7.36, 4.135, 21.118], [0.367, 3.854, 19.074], [0.363, 4.135, 21.117], [4.275, 0.188, 15.077], [7.0, 5.299, 14.807], [2.559, 2.794, 14.349], [0.631, -0.12, 17.094], [2.114, 5.249, 20.826], [10.079, 0.742, 13.483], [3.858, 8.013, 22.588], [9.111, 2.724, 20.634], [3.48, 5.118, 17.076], [5.645, 4.831, 13.1], [2.786, 0.669, 13.572], [0.853, 4.746, 14.51], [1.487, 7.173, 15.215], [9.594, 9.426, 13.982], [9.152, 5.001, 14.196], [5.368, 8.778, 14.562], [3.797, 6.075, 12.53], [5.025, 1.18, 17.792], [7.216, -0.096, 16.976], [9.027, 7.906, 18.379], [2.928, 8.683, 8.832], [2.097, 3.66, 16.887], [9.912, 3.207, 10.905], [7.372, 4.182, 18.965]]}, "run_times": ["melt and quench of 2 cells with the learned potential PET-MAD, 64 runs (159 atoms): 2,047 to 5,089 s each on 4 vCPUs (AMD EPYC, Intel Xeon).", "r²SCAN relaxation, 128 runs (159 atoms): 94 to 1,174 s each on 16 vCPUs (AMD EPYC, Intel Xeon).", "HSE06 single point, 4 runs (159 atoms): 416 to 817 s each on 16 vCPUs (AMD EPYC, Intel Xeon)."]}